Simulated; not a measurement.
{"formula": "Mn2TiSnO6", "space_group": "R3", "property": "dielectric response", "method": {"name": "r²SCAN+U (U = 1.7 eV on Mn and 1.4 eV on Ti) finite displacements for the vibrations and the Born charges, by forces and Berry phases, and HSE06 perturbation theory for the electronic permittivity, at 0 K, in its magnetic order", "program": "dft", "known_error": "In our tests of this method on magnetic insulators in which HSE06 gave a value, most of them with a U, the electronic permittivity was typically 5% from the measured one (12 crystals, whose mean errors reached 10%), and the static one typically 7% (15, many measured at room temperature, whose mean errors reached 21%)."}, "notes": ["Perturbation theory here doesn't take r²SCAN with spin, so the electronic permittivity is HSE06's, on the same structure.", "The indices and the reflectance, at normal incidence, hold well below the gap and above the vibrations, and the polarisability is by Clausius and Mossotti's relation. A single permittivity is a mean over directions, and the single index and the reflectance follow from the mean electronic permittivity. The principal indices are listed lowest first, and the birefringence is their spread.", "Tensors have x along a and y in the plane of a and b, and a Born tensor is that of the atom at its site's listed position, with a row for each direction of the field. An element's sites are numbered in the structure's order.", "The listed frequencies are harmonic, at Γ and transverse, with each degenerate set given once. Stability away from Γ wasn't calculated.", "The static permittivity is for a cell that keeps its shape, so it leaves out any part from a piezoelectric strain.", "The values leave out spin–orbit coupling.", "The remaining notes are on the crystal's structure and ground state.", "In our tests on oxides of divalent Mn or Ni, the gap in r²SCAN with a U was mostly too narrow, by up to 1.8 eV.", "r²SCAN+U can choose the wrong magnetic order, or give one to a crystal that really has none."], "structure": {"cell": {"a": 5.305, "c": 13.85}, "sites": [["Mn", "3a", 0, 0, 0], ["Mn", "3a", 0, 0, 0.4954], ["Ti", "3a", 0, 0, 0.219], ["Sn", "3a", 0, 0, 0.7173], ["O", "9b", 0.0514, 0.7131, 0.2862], ["O", "9b", 0.058, 0.3586, 0.7883]], "relaxed_in": "r²SCAN+U (U = 1.7 eV on Mn and 1.4 eV on Ti)", "starting_structure": "a calculated one from the Alexandria database"}, "values": {"static_permittivity": 22.7, "electronic_permittivity": 4.7, "ionic_permittivity": 18.0, "refractive_index": 2.17, "principal_refractive_indices": [2.132, 2.185, 2.185], "birefringence": 0.053, "reflectance_below_the_gap": 0.136, "electronic_polarisability_Å3_per_formula_unit": 14.8, "static_permittivity_tensor": [[20.9, 0, 0], [0, 20.9, 0], [0, 0, 26.3]], "electronic_permittivity_tensor": [[4.77, 0, 0], [0, 4.77, 0], [0, 0, 4.54]], "born_charges_e": [{"site": "Mn1", "mean": 2.42, "tensor": [[2.41, -0.14, 0], [0.14, 2.41, 0], [0, 0, 2.44]]}, {"site": "Mn2", "mean": 2.38, "tensor": [[2.58, 0.03, 0], [-0.03, 2.58, 0], [0, 0, 1.97]]}, {"site": "Ti", "mean": 5.66, "tensor": [[5.76, -0.42, 0], [0.42, 5.76, 0], [0, 0, 5.47]]}, {"site": "Sn", "mean": 4.71, "tensor": [[4.68, 0.61, 0], [-0.61, 4.68, 0], [0, 0, 4.77]]}, {"site": "O1", "mean": -2.58, "tensor": [[-2.68, 0.72, -0.63], [0.81, -2.71, 0.86], [-0.67, 0.9, -2.36]]}, {"site": "O2", "mean": -2.48, "tensor": [[-2.13, -0.24, 0.03], [-0.27, -2.77, -0.81], [0.06, -0.8, -2.52]]}], "infrared_active_frequencies_cm-1": [142, 171, 181, 207, 230, 236, 253, 319, 346, 356, 380, 395, 454, 485, 499, 549, 598, 730], "permittivity_that_each_adds": [0.03, 1.41, 1.8, 0.12, 2.07, 4.91, 0.76, 0.27, 0.28, 4.69, 0.03, 0.03, 0.14, 0.0, 0.58, 0.55, 0.33, 0.0], "other_optical_frequencies_cm-1": [], "highest_polar_longitudinal_frequency_cm-1": 736}, "ground_state": {"method": "r²SCAN+U", "program": "dft", "energy_above_hull_meV_per_atom": 39, "magnetic_order": "ferrimagnetic"}, "notes_on_the_results": {"notes": ["Of the 18.0 that the ions add to the mean permittivity, 4.91 comes from the vibration at 236 cm⁻¹ (kinetic energy 66% O and 28% Sn), 4.69 from that at 356 cm⁻¹ (82% O) and 2.07 from that at 230 cm⁻¹ (59% O and 29% Mn). The lowest vibration that adds 0.1 or more is at 171 cm⁻¹ (69% Mn, 16% Sn and 12% O), and adds 1.41. The polar vibrations' mean frequency, weighted by what each adds and taken over inverse squares, is 247 cm⁻¹.", "The lowest optical vibration's kinetic energy is 87% Mn, and the highest one's 100% O.", "For comparison, the crystal was relaxed again and calculated wholly in PBEsol, with a U of 3.9 eV on Mn. Its volume there is 0.2% smaller. Its gap on the k-mesh is then 2.04 eV. That gives a mean electronic permittivity of 5.61 and a static one of 25.1, with the lowest vibration at 141 cm⁻¹. That relaxation, and any run in PBEsol with phonons or Berry phases, count in this record's times, but not in its values.", "The remaining notes are on the crystal's structure and ground state.", "Its opposed Mn moments are equal, as in an antiferromagnet, and it counts as ferrimagnetic only because no symmetry relates their sites."]}, "run_times": {"this_property": ["r²SCAN+U finite-difference Γ-point phonons with their ground state (10 atoms, 5×5×5 k-mesh, spin-polarised): 1.9 min on 16 vCPUs (Intel Xeon).", "r²SCAN+U single point with Berry-phase polarisation (10 atoms, 6×6×6 k-mesh, spin-polarised): 35 s on 4 vCPUs (Intel Xeon).", "r²SCAN+U single point with Berry-phase polarisation, 20 runs (10 atoms, 6×6×6 k-mesh, spin-polarised): 14 to 36 s each on 16 vCPUs, summing to 7.6 min.", "HSE06 single point (10 atoms, 50 k-points, spin-polarised): 22 s on 16 vCPUs (Intel Xeon).", "HSE06 DFPT permittivity and Born charges with their ground state (10 atoms, 50 k-points, further k-points of its own for the field's response, spin-polarised): 2.4 min on 16 vCPUs (Intel Xeon).", "PBEsol+U single point, 2 runs (10 atoms, spin-polarised): 15 s (98 k-points) and 17 s (7×7×7 k-mesh) on 4 vCPUs (Intel Xeon).", "PBEsol+U relaxation (10 atoms, 98 k-points, spin-polarised, 6 steps): 13 s on 4 vCPUs (Intel Xeon).", "PBEsol+U single point with band energies (10 atoms, 7×7×7 k-mesh, bands at 92 k-points, spin-polarised): 19 s on 16 vCPUs (Intel Xeon).", "PBEsol+U single point with band energies (10 atoms, 7×7×7 k-mesh, bands at 14 k-points, spin-polarised): 28 s on 4 vCPUs (Intel Xeon).", "PBEsol+U DFPT Γ-point phonons, permittivity and Born charges with their ground state (10 atoms, 5×5×5 k-mesh, further k-points of its own for the field's response, spin-polarised): 42 s on 16 vCPUs (Intel Xeon).", "Together these used 3.7 vCPU-hours."]}}